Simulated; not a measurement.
{"formula": "Zr2TiNi3PdAs4", "space_group": "Pm", "property": "relaxed structure and formation energy", "method": {"name": "r²SCAN", "program": "dft", "known_error": "On compounds other than oxides and halides in our tests, it missed measured formation enthalpies by 0.06 eV per atom and volumes by 1.6% on average. Its competing phases and elements may have used any of our builds. Put on one zero, their energies agreed within 0.13 meV per atom in nine of ten, but about one magnetic run in fifty ended in another state."}, "notes": ["A learned potential took the relaxation's first steps, and DFT finished it. No distortion of lower symmetry was looked for, except any that an order of spins or orbitals brings, so the crystal may be unstable against one.", "The hull is built from a list of measured and predicted phases of these elements, in the same method. Most of those were relaxed by a learned potential and then loosely by DFT, which in a few left the potential's cell as it was.", "In our tests the cohesive energies of 22 transition metals missed by 0.4 eV per atom on average, and a compound carries its elements' errors in proportion.", "The states at the Fermi level are averaged over about 0.1 eV.", "A label such as Zr1 counts that element's sites, in the structure's order.", "The formation energy is relative to ω-Zr (lower in r²SCAN than its usual form), ω-Ti (lower in r²SCAN than its usual form), ferromagnetic fcc Ni, fcc Pd (ferromagnetic in r²SCAN, unlike the real metal; the moments lower that metal by about 10 meV per Pd atom) and black As (not its usual form).", "Our list of phases has no other structure of this formula, so none was compared."], "structure": {"cell": {"a": 6.372, "b": 3.81, "c": 7.254, "beta": 90.94}, "sites": [["Zr", "1a", 0, 0, 0], ["Zr", "1b", 0.0672, 0.5, 0.617], ["Ti", "1a", 0.5073, 0, 0.1342], ["Ni", "1a", 0.3877, 0, 0.7493], ["Ni", "1a", 0.9125, 0, 0.3647], ["Ni", "1b", 0.1648, 0.5, 0.252], ["Pd", "1b", 0.6792, 0.5, 0.8697], ["As", "1a", 0.3019, 0, 0.4257], ["As", "1a", 0.7627, 0, 0.6621], ["As", "1b", 0.296, 0.5, 0.9427], ["As", "1b", 0.7757, 0.5, 0.2176]], "relaxed_in": "r²SCAN", "before_relaxation": {"source": "a calculated one from the Open Quantum Materials Database", "space_group": "Pm", "cell": {"a": 6.376, "b": 3.824, "c": 7.322, "beta": 90.73}, "sites": [["Zr", "1a", 0, 0, 0], ["Zr", "1b", 0.0704, 0.5, 0.6189], ["Ti", "1a", 0.5076, 0, 0.1329], ["Ni", "1a", 0.3893, 0, 0.7493], ["Ni", "1a", 0.9133, 0, 0.3658], ["Ni", "1b", 0.1691, 0.5, 0.2532], ["Pd", "1b", 0.6805, 0.5, 0.87], ["As", "1a", 0.3081, 0, 0.4268], ["As", "1a", 0.7631, 0, 0.662], ["As", "1b", 0.2969, 0.5, 0.9438], ["As", "1b", 0.7744, 0.5, 0.2191]]}}, "values": {"formation_energy_eV_per_atom": -0.826, "energy_above_hull_meV_per_atom": 36, "cohesive_energy_eV_per_atom": 4.97, "band_gap_eV": 0.0, "states_at_fermi_level_per_eV_per_atom": 0.16, "unenhanced_sommerfeld_coefficient_mJ_per_K2_per_mol_of_atoms": 0.39, "density_g_per_cm3": 7.66, "volume_Å3_per_atom": 16.01, "magnetic_order": "none", "dimensions_of_bonding": 3, "is_polar": true, "nearest_neighbours_Å": {"Ni–As": 2.34, "Pd–As": 2.49, "Ti–As": 2.5, "Zr–Ni": 2.71}, "neighbours": {"Zr1": "4 Ni (1 at 2.71, 2 at 2.83 and 1 at 3.09 Å), 5 As (2 at 2.72, 1 at 2.86 and 2 at 2.87 Å), 2 Pd at 2.94 Å, 2 Ti at 3.30 and 3.36 Å and 2 Zr at 3.40 Å [1 more As at 3.61 Å]", "Zr2": "5 Ni (1 at 2.73, 2 at 2.81 and 2 at 2.94 Å), 5 As (2 at 2.74, 1 at 2.76 and 2 at 2.80 Å), 1 Pd at 3.10 Å and 2 Zr at 3.40 Å [1 more As at 3.42 Å]", "Ti": "5 As (1 at 2.50, 2 at 2.62 and 2 at 2.70 Å), 4 Ni (1 at 2.88, 2 at 3.03 and 1 at 3.05 Å), 2 Pd at 2.93 Å and 2 Zr at 3.30 and 3.36 Å", "Ni1": "4 As (1 at 2.40, 2 at 2.44 and 1 at 2.48 Å), 2 Pd at 2.79 Å, 1 Ti at 2.88 Å and 3 Zr (2 at 2.94 and 1 at 3.09 Å)", "Ni2": "4 As (2 at 2.34, 1 at 2.37 and 1 at 2.51 Å), 2 Ni at 2.63 Å, 3 Zr (1 at 2.71 and 2 at 2.81 Å) and 1 Ti at 3.05 Å [NiAs₄ tetrahedron, angles 104 to 116°]", "Ni3": "4 As (1 at 2.41, 2 at 2.44 and 1 at 2.49 Å), 2 Ni at 2.63 Å, 3 Zr (1 at 2.73 and 2 at 2.83 Å) and 2 Ti at 3.03 Å [NiAs₄ tetrahedron, angles 103 to 114°]", "Pd": "4 As (2 at 2.49, 1 at 2.51 and 1 at 2.59 Å), 2 Ni at 2.79 Å, 2 Ti at 2.93 Å and 3 Zr (2 at 2.94 and 1 at 3.10 Å)", "As1": "4 Ni (1 at 2.40, 2 at 2.44 and 1 at 2.51 Å), 1 Ti at 2.50 Å and 2 Zr at 2.80 Å", "As2": "2 Ni at 2.37 and 2.48 Å, 2 Pd at 2.49 Å and 3 Zr (2 at 2.74 and 1 at 2.86 Å)", "As3": "3 Ni (1 at 2.41 and 2 at 2.44 Å), 1 Pd at 2.51 Å, 2 Ti at 2.70 Å and 3 Zr (2 at 2.72 and 1 at 2.76 Å)", "As4": "3 Ni (2 at 2.34 and 1 at 2.49 Å), 1 Pd at 2.59 Å, 2 Ti at 2.62 Å and 2 Zr at 2.87 Å"}, "shortest_distances_of_other_pairs_Å": {"Ti–Ti": 3.81, "Pd–Pd": 3.81}, "lowest_mixture_of_other_formulas": [{"formula": "Zr2Ni3As3", "space_group": "Pnma", "share_of_atoms": 0.367, "formation_energy_eV_per_atom": -0.861, "structure_is_from": "OQMD"}, {"formula": "Ti3Ni4As4", "space_group": "Pm", "share_of_atoms": 0.333, "formation_energy_eV_per_atom": -0.76, "structure_is_from": "OQMD"}, {"formula": "Zr3Pd4As4", "space_group": "Pm", "share_of_atoms": 0.212, "formation_energy_eV_per_atom": -0.934, "structure_is_from": "OQMD"}, {"formula": "Zr2NiAs2", "space_group": "P6_3/mmc", "share_of_atoms": 0.069, "formation_energy_eV_per_atom": -1.142, "structure_is_from": "the Materials Project"}, {"formula": "ZrPd3", "space_group": "P6_3/mmc", "share_of_atoms": 0.018, "formation_energy_eV_per_atom": -0.847, "structure_is_from": "the Materials Project"}], "energy_above_that_mixture_meV_per_atom": 36}, "notes_on_the_results": {"notes": ["Through its 5 As, Zr1 shares edges with 4 Zr, 2 Ti, 4 Ni and 2 Pd, and corners with 4 Ti, 6 Ni and 2 Pd. Through its 5 As, Zr2 shares edges with 4 Zr, 5 Ni and 1 Pd, and corners with 4 Ti, 5 Ni and 3 Pd. Through its 5 As, Ti shares edges with 2 Zr, 2 Ti, 4 Ni and 2 Pd, and corners with 8 Zr and 8 Ni. Through its 4 As, Ni1 shares edges with 3 Zr, 1 Ti and 2 Pd, and corners with 5 Zr, 3 Ti and 8 Ni (Ni–As–Ni 103 to 129°). Through its 4 As, Ni2 shares edges with 3 Zr, 1 Ti and 2 Ni, and corners with 3 Zr, 3 Ti, 4 Ni (Ni–As–Ni 109 to 129°) and 4 Pd. Through its 4 As, Ni3 shares edges with 3 Zr, 2 Ti and 2 Ni, and corners with 3 Zr, 2 Ti, 6 Ni (Ni–As–Ni 103 to 129°) and 2 Pd. Through its 4 As, Pd shares edges with 3 Zr, 2 Ti and 2 Ni, and corners with 5 Zr, 6 Ni and 2 Pd (Pd–As–Pd 100°).", "No lower state came from starting with parallel or opposed spins.", "It has no gap, as the valence and conduction bands overlap, by at least 0.26 eV."]}, "run_times": {"relaxation_and_ground_state": ["The learned potential PET-OMat, first guess at the structure, which DFT may not use (11 atoms): 7 s on 4 vCPUs (AMD EPYC).", "r²SCAN single point, 4 runs (11 atoms): from 25 s to 34 s (both of those: 192 k-points, light settings) on 4 vCPUs (AMD EPYC), summing to 2.0 min.", "r²SCAN single point, 8 runs: from 15 s (11 atoms, 192 k-points, spin-polarised, light settings) to 51 s (22 atoms, 96 k-points, spin-polarised, light settings) on 16 vCPUs (AMD EPYC), summing to 3.7 min.", "r²SCAN relaxation (11 atoms, 210 k-points, 5 steps): 23 s on 16 vCPUs (AMD EPYC).", "r²SCAN single point with band energies, 2 runs (11 atoms, 240 k-points): 37 s (bands at 358 k-points) and 59 s (bands at 1,147 k-points) on 16 vCPUs (AMD EPYC).", "r²SCAN single point with band energies, 2 runs (11 atoms, 240 k-points): 31 s (bands at 10 k-points) and 40 s (bands at 25 k-points) on 4 vCPUs (AMD EPYC).", "Together these used 1.7 vCPU-hours."]}}